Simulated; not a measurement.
{"series": "on α-cristobalite SiO₂(101) with 4.9 single silanols per nm²: first SiCl₄ binds at O–H and loses Cl as HCl; and in this step HY replaces the grafted group's Cl with Y, releasing HCl", "what_changes": "the molecule HY", "about": "These values are gathered from the members' own records, and the series may have further members that aren't given here. A pair of members is compared in the methods that have both. The methods disagree on it if two put it in opposite orders, each by more than any stated margin, and it's otherwise too close to tell if one is within that margin. Signs are counted likewise. A percentage is null where the mean size is within the margin. Agreement between methods doesn't show that they're right.", "quantities": [{"quantity": "the barrier from the lowest earlier minimum on the surface to the saddle, in eV", "methods_and_checks": ["Plane-wave PAW DFT on slabs in the DFT code, with no zero-point terms. A learned potential proposed the structures, r²SCAN+rVV10 converged them, and any other method is a single point on those. This sort of step missed our check against measurements. Against 4 measured apparent activation energies, of silanes with silica's OH and of water with Al–CH₃, with zero-point terms added, r²SCAN+rVV10 was off by 0.27 eV on average (31% of their mean size), and too low in 2. On the same structures the error was 0.26 eV (30%) in HSE06-D3(BJ), 0.28 eV (33%) in rev-vdW-DF2, 0.48 eV (56%) in RPBE. Of 5 differences over 0.3 eV between those cases, r²SCAN+rVV10 had the right sign in 3, and was off by 0.45 eV (55%) on average. One reference was measured in supercritical CO₂, and one is our slope through two measured rates. No barrier of a metal precursor, or on a nitride, was checked. As a rough test of energies, one molecule's ligand exchanges in r²SCAN+rVV10 released this share of a whole cycle's measured heat, which includes the film's condensation: 72% for Al₂O₃. RPBE has no dispersion term, so can put a state that dispersion binds, as it does a large adsorbed molecule, far too high. The methods' agreement is therefore also counted without it. A value “on a cluster” is a hybrid's on the slab, corrected to the named method on a cluster that is cut from it, and so isn't independent of that hybrid's."], "members": [{"member": "H₂O", "note": "Its own record lists a doubt.", "r²SCAN+rVV10": 0.68, "CCSD(T) on a cluster": 0.92, "HSE06-D3(BJ)": 0.8, "rev-vdW-DF2": 0.75, "RPBE": 1.15, "ωB97M-V": 0.81}, {"member": "NH₃", "r²SCAN+rVV10": 0.58, "CCSD(T) on a cluster": 0.66, "HSE06-D3(BJ)": 0.6, "rev-vdW-DF2": 0.62, "RPBE": 0.67, "ωB97M-V": 0.64}], "agreement": {"margin": 0.03, "all methods but CCSD(T) on a cluster and RPBE": {"on_each_member's_sign": {"agree": 2, "disagree": 0}, "on_each_pair's_order": {"agree": 1, "disagree": 0}}, "all methods": {"on_each_member's_sign": {"agree": 2, "disagree": 0}, "on_each_pair's_order": {"agree": 1, "disagree": 0}}, "HSE06-D3(BJ) against r²SCAN+rVV10": {"on_each_member's_sign": {"agree": 2, "disagree": 0}, "on_each_pair's_order": {"agree": 1, "disagree": 0}, "mean_difference": 0.07, "mean_absolute_difference_as_percent_of_the_mean_size": 11.1, "mean_absolute_difference_in_changes_between_members_as_percent_of_their_mean_size": 100.0}, "rev-vdW-DF2 against r²SCAN+rVV10": {"on_each_member's_sign": {"agree": 2, "disagree": 0}, "on_each_pair's_order": {"agree": 1, "disagree": 0}, "mean_difference": 0.055, "mean_absolute_difference_as_percent_of_the_mean_size": 8.7, "mean_absolute_difference_in_changes_between_members_as_percent_of_their_mean_size": 30.0}, "ωB97M-V against r²SCAN+rVV10": {"on_each_member's_sign": {"agree": 2, "disagree": 0}, "on_each_pair's_order": {"agree": 1, "disagree": 0}, "mean_difference": 0.095, "mean_absolute_difference_as_percent_of_the_mean_size": 15.1, "mean_absolute_difference_in_changes_between_members_as_percent_of_their_mean_size": 70.0}, "CCSD(T) on a cluster against r²SCAN+rVV10": {"on_each_member's_sign": {"agree": 2, "disagree": 0}, "on_each_pair's_order": {"agree": 1, "disagree": 0}, "mean_difference": 0.16, "mean_absolute_difference_as_percent_of_the_mean_size": 25.4, "mean_absolute_difference_in_changes_between_members_as_percent_of_their_mean_size": 160.0}, "RPBE against r²SCAN+rVV10": {"on_each_member's_sign": {"agree": 2, "disagree": 0}, "on_each_pair's_order": {"agree": 1, "disagree": 0}, "mean_difference": 0.28, "mean_absolute_difference_as_percent_of_the_mean_size": 44.4, "mean_absolute_difference_in_changes_between_members_as_percent_of_their_mean_size": 380.0}}}, {"quantity": "the largest rise on the whole way from the reactants to the products, any desorption included, in eV", "methods_and_checks": ["Plane-wave PAW DFT on slabs in the DFT code, with no zero-point terms. A learned potential proposed the structures, r²SCAN+rVV10 converged them, and any other method is a single point on those. This sort of step missed our check against measurements. Against 4 measured apparent activation energies, of silanes with silica's OH and of water with Al–CH₃, with zero-point terms added, r²SCAN+rVV10 was off by 0.27 eV on average (31% of their mean size), and too low in 2. On the same structures the error was 0.26 eV (30%) in HSE06-D3(BJ), 0.28 eV (33%) in rev-vdW-DF2, 0.48 eV (56%) in RPBE. Of 5 differences over 0.3 eV between those cases, r²SCAN+rVV10 had the right sign in 3, and was off by 0.45 eV (55%) on average. One reference was measured in supercritical CO₂, and one is our slope through two measured rates. No barrier of a metal precursor, or on a nitride, was checked. As a rough test of energies, one molecule's ligand exchanges in r²SCAN+rVV10 released this share of a whole cycle's measured heat, which includes the film's condensation: 72% for Al₂O₃. RPBE has no dispersion term, so can put a state that dispersion binds, as it does a large adsorbed molecule, far too high. The methods' agreement is therefore also counted without it. A value “on a cluster” is a hybrid's on the slab, corrected to the named method on a cluster that is cut from it, and so isn't independent of that hybrid's."], "members": [{"member": "H₂O", "note": "Its own record lists a doubt.", "r²SCAN+rVV10": 0.68, "CCSD(T) on a cluster": 0.92, "HSE06-D3(BJ)": 0.8, "rev-vdW-DF2": 0.75, "RPBE": 1.15, "ωB97M-V": 0.81}, {"member": "NH₃", "r²SCAN+rVV10": 0.78, "CCSD(T) on a cluster": 0.69, "HSE06-D3(BJ)": 0.76, "rev-vdW-DF2": 0.74, "RPBE": 0.67, "ωB97M-V": 0.72}], "agreement": {"margin": 0.03, "all methods but CCSD(T) on a cluster and RPBE": {"on_each_member's_sign": {"agree": 2, "disagree": 0}, "on_each_pair's_order": {"agree": 0, "disagree": 1}}, "all methods": {"on_each_member's_sign": {"agree": 2, "disagree": 0}, "on_each_pair's_order": {"agree": 0, "disagree": 1}}, "HSE06-D3(BJ) against r²SCAN+rVV10": {"on_each_member's_sign": {"agree": 2, "disagree": 0}, "on_each_pair's_order": {"agree": 0, "disagree": 1}, "mean_difference": 0.05, "mean_absolute_difference_as_percent_of_the_mean_size": 9.6, "mean_absolute_difference_in_changes_between_members_as_percent_of_their_mean_size": 140.0}, "rev-vdW-DF2 against r²SCAN+rVV10": {"on_each_member's_sign": {"agree": 2, "disagree": 0}, "on_each_pair's_order": {"agree": 0, "disagree": 0, "too_close_to_tell": 1}, "mean_difference": 0.015, "mean_absolute_difference_as_percent_of_the_mean_size": 7.5, "mean_absolute_difference_in_changes_between_members_as_percent_of_their_mean_size": 110.0}, "ωB97M-V against r²SCAN+rVV10": {"on_each_member's_sign": {"agree": 2, "disagree": 0}, "on_each_pair's_order": {"agree": 0, "disagree": 1}, "mean_difference": 0.035, "mean_absolute_difference_as_percent_of_the_mean_size": 13.0, "mean_absolute_difference_in_changes_between_members_as_percent_of_their_mean_size": 190.0}, "CCSD(T) on a cluster against r²SCAN+rVV10": {"on_each_member's_sign": {"agree": 2, "disagree": 0}, "on_each_pair's_order": {"agree": 0, "disagree": 1}, "mean_difference": 0.075, "mean_absolute_difference_as_percent_of_the_mean_size": 22.6, "mean_absolute_difference_in_changes_between_members_as_percent_of_their_mean_size": 330.0}, "RPBE against r²SCAN+rVV10": {"on_each_member's_sign": {"agree": 2, "disagree": 0}, "on_each_pair's_order": {"agree": 0, "disagree": 1}, "mean_difference": 0.18, "mean_absolute_difference_as_percent_of_the_mean_size": 39.7, "mean_absolute_difference_in_changes_between_members_as_percent_of_their_mean_size": 580.0}}}, {"quantity": "the saddle's energy from the gas, in eV", "methods_and_checks": ["Plane-wave PAW DFT on slabs in the DFT code, with no zero-point terms. A learned potential proposed the structures, r²SCAN+rVV10 converged them, and any other method is a single point on those. This sort of step missed our check against measurements. Against 4 measured apparent activation energies, of silanes with silica's OH and of water with Al–CH₃, with zero-point terms added, r²SCAN+rVV10 was off by 0.27 eV on average (31% of their mean size), and too low in 2. On the same structures the error was 0.26 eV (30%) in HSE06-D3(BJ), 0.28 eV (33%) in rev-vdW-DF2, 0.48 eV (56%) in RPBE. Of 5 differences over 0.3 eV between those cases, r²SCAN+rVV10 had the right sign in 3, and was off by 0.45 eV (55%) on average. One reference was measured in supercritical CO₂, and one is our slope through two measured rates. No barrier of a metal precursor, or on a nitride, was checked. As a rough test of energies, one molecule's ligand exchanges in r²SCAN+rVV10 released this share of a whole cycle's measured heat, which includes the film's condensation: 72% for Al₂O₃. RPBE has no dispersion term, so can put a state that dispersion binds, as it does a large adsorbed molecule, far too high. The methods' agreement is therefore also counted without it. A value “on a cluster” is a hybrid's on the slab, corrected to the named method on a cluster that is cut from it, and so isn't independent of that hybrid's."], "members": [{"member": "H₂O", "note": "Its own record lists a doubt.", "r²SCAN+rVV10": -0.06, "CCSD(T) on a cluster": 0.24, "HSE06-D3(BJ)": 0.07, "rev-vdW-DF2": 0.06, "RPBE": 0.76, "ωB97M-V": 0.14}, {"member": "NH₃", "r²SCAN+rVV10": -0.16, "CCSD(T) on a cluster": 0.01, "HSE06-D3(BJ)": -0.11, "rev-vdW-DF2": -0.08, "RPBE": 0.31, "ωB97M-V": -0.03}], "agreement": {"margin": 0.03, "all methods but CCSD(T) on a cluster and RPBE": {"on_each_member's_sign": {"agree": 0, "disagree": 1, "too_close_to_tell": 1}, "on_each_pair's_order": {"agree": 1, "disagree": 0}}, "all methods": {"on_each_member's_sign": {"agree": 0, "disagree": 2}, "on_each_pair's_order": {"agree": 1, "disagree": 0}}, "HSE06-D3(BJ) against r²SCAN+rVV10": {"on_each_member's_sign": {"agree": 1, "disagree": 1}, "on_each_pair's_order": {"agree": 1, "disagree": 0}, "mean_difference": 0.09, "mean_absolute_difference_as_percent_of_the_mean_size": 81.8, "mean_absolute_difference_in_changes_between_members_as_percent_of_their_mean_size": 80.0}, "rev-vdW-DF2 against r²SCAN+rVV10": {"on_each_member's_sign": {"agree": 1, "disagree": 1}, "on_each_pair's_order": {"agree": 1, "disagree": 0}, "mean_difference": 0.1, "mean_absolute_difference_as_percent_of_the_mean_size": 90.9, "mean_absolute_difference_in_changes_between_members_as_percent_of_their_mean_size": 40.0}, "ωB97M-V against r²SCAN+rVV10": {"on_each_member's_sign": {"agree": 0, "disagree": 1, "too_close_to_tell": 1}, "on_each_pair's_order": {"agree": 1, "disagree": 0}, "mean_difference": 0.165, "mean_absolute_difference_as_percent_of_the_mean_size": 150.0, "mean_absolute_difference_in_changes_between_members_as_percent_of_their_mean_size": 70.0}, "CCSD(T) on a cluster against r²SCAN+rVV10": {"on_each_member's_sign": {"agree": 0, "disagree": 1, "too_close_to_tell": 1}, "on_each_pair's_order": {"agree": 1, "disagree": 0}, "mean_difference": 0.235, "mean_absolute_difference_as_percent_of_the_mean_size": 213.6, "mean_absolute_difference_in_changes_between_members_as_percent_of_their_mean_size": 130.0}, "RPBE against r²SCAN+rVV10": {"on_each_member's_sign": {"agree": 0, "disagree": 2}, "on_each_pair's_order": {"agree": 1, "disagree": 0}, "mean_difference": 0.645, "mean_absolute_difference_as_percent_of_the_mean_size": 586.4, "mean_absolute_difference_in_changes_between_members_as_percent_of_their_mean_size": 350.0}}}, {"quantity": "the adsorption energy, in eV", "methods_and_checks": ["Plane-wave PAW DFT on slabs in the DFT code, with no zero-point terms. A learned potential proposed the structures, r²SCAN+rVV10 converged them, and any other method is a single point on those. This sort of step missed our check against measurements. Against 4 measured apparent activation energies, of silanes with silica's OH and of water with Al–CH₃, with zero-point terms added, r²SCAN+rVV10 was off by 0.27 eV on average (31% of their mean size), and too low in 2. On the same structures the error was 0.26 eV (30%) in HSE06-D3(BJ), 0.28 eV (33%) in rev-vdW-DF2, 0.48 eV (56%) in RPBE. Of 5 differences over 0.3 eV between those cases, r²SCAN+rVV10 had the right sign in 3, and was off by 0.45 eV (55%) on average. One reference was measured in supercritical CO₂, and one is our slope through two measured rates. No barrier of a metal precursor, or on a nitride, was checked. As a rough test of energies, one molecule's ligand exchanges in r²SCAN+rVV10 released this share of a whole cycle's measured heat, which includes the film's condensation: 72% for Al₂O₃. RPBE has no dispersion term, so can put a state that dispersion binds, as it does a large adsorbed molecule, far too high. The methods' agreement is therefore also counted without it. A value “on a cluster” is a hybrid's on the slab, corrected to the named method on a cluster that is cut from it, and so isn't independent of that hybrid's."], "members": [{"member": "H₂O", "note": "Its own record lists a doubt.", "r²SCAN+rVV10": -0.74, "CCSD(T) on a cluster": -0.68, "HSE06-D3(BJ)": -0.73, "rev-vdW-DF2": -0.69, "RPBE": -0.39, "ωB97M-V": -0.67}, {"member": "NH₃", "r²SCAN+rVV10": -0.74, "CCSD(T) on a cluster": -0.61, "HSE06-D3(BJ)": -0.72, "rev-vdW-DF2": -0.65, "RPBE": -0.11, "ωB97M-V": -0.67}], "agreement": {"margin": 0.03, "all methods but CCSD(T) on a cluster and RPBE": {"on_each_member's_sign": {"agree": 2, "disagree": 0}, "on_each_pair's_order": {"agree": 0, "disagree": 0, "too_close_to_tell": 1}}, "all methods": {"on_each_member's_sign": {"agree": 2, "disagree": 0}, "on_each_pair's_order": {"agree": 0, "disagree": 0, "too_close_to_tell": 1}}, "HSE06-D3(BJ) against r²SCAN+rVV10": {"on_each_member's_sign": {"agree": 2, "disagree": 0}, "on_each_pair's_order": {"agree": 0, "disagree": 0, "too_close_to_tell": 1}, "mean_difference": 0.015, "mean_absolute_difference_as_percent_of_the_mean_size": 2.0, "mean_absolute_difference_in_changes_between_members_as_percent_of_their_mean_size": null}, "rev-vdW-DF2 against r²SCAN+rVV10": {"on_each_member's_sign": {"agree": 2, "disagree": 0}, "on_each_pair's_order": {"agree": 0, "disagree": 0, "too_close_to_tell": 1}, "mean_difference": 0.07, "mean_absolute_difference_as_percent_of_the_mean_size": 9.5, "mean_absolute_difference_in_changes_between_members_as_percent_of_their_mean_size": null}, "ωB97M-V against r²SCAN+rVV10": {"on_each_member's_sign": {"agree": 2, "disagree": 0}, "on_each_pair's_order": {"agree": 0, "disagree": 0, "too_close_to_tell": 1}, "mean_difference": 0.07, "mean_absolute_difference_as_percent_of_the_mean_size": 9.5, "mean_absolute_difference_in_changes_between_members_as_percent_of_their_mean_size": null}, "CCSD(T) on a cluster against r²SCAN+rVV10": {"on_each_member's_sign": {"agree": 2, "disagree": 0}, "on_each_pair's_order": {"agree": 0, "disagree": 0, "too_close_to_tell": 1}, "mean_difference": 0.095, "mean_absolute_difference_as_percent_of_the_mean_size": 12.8, "mean_absolute_difference_in_changes_between_members_as_percent_of_their_mean_size": null}, "RPBE against r²SCAN+rVV10": {"on_each_member's_sign": {"agree": 2, "disagree": 0}, "on_each_pair's_order": {"agree": 0, "disagree": 0, "too_close_to_tell": 1}, "mean_difference": 0.49, "mean_absolute_difference_as_percent_of_the_mean_size": 66.2, "mean_absolute_difference_in_changes_between_members_as_percent_of_their_mean_size": null}}}, {"quantity": "the reaction energy, in eV", "methods_and_checks": ["Plane-wave PAW DFT on slabs in the DFT code, with no zero-point terms. A learned potential proposed the structures, r²SCAN+rVV10 converged them, and any other method is a single point on those. This sort of step missed our check against measurements. Against 4 measured apparent activation energies, of silanes with silica's OH and of water with Al–CH₃, with zero-point terms added, r²SCAN+rVV10 was off by 0.27 eV on average (31% of their mean size), and too low in 2. On the same structures the error was 0.26 eV (30%) in HSE06-D3(BJ), 0.28 eV (33%) in rev-vdW-DF2, 0.48 eV (56%) in RPBE. Of 5 differences over 0.3 eV between those cases, r²SCAN+rVV10 had the right sign in 3, and was off by 0.45 eV (55%) on average. One reference was measured in supercritical CO₂, and one is our slope through two measured rates. No barrier of a metal precursor, or on a nitride, was checked. As a rough test of energies, one molecule's ligand exchanges in r²SCAN+rVV10 released this share of a whole cycle's measured heat, which includes the film's condensation: 72% for Al₂O₃. RPBE has no dispersion term, so can put a state that dispersion binds, as it does a large adsorbed molecule, far too high. The methods' agreement is therefore also counted without it. A value “on a cluster” is a hybrid's on the slab, corrected to the named method on a cluster that is cut from it, and so isn't independent of that hybrid's."], "members": [{"member": "H₂O", "note": "Its own record lists a doubt.", "r²SCAN+rVV10": -0.49, "HSE06-D3(BJ)": -0.39, "rev-vdW-DF2": -0.42, "RPBE": -0.33, "ωB97M-V": -0.46}, {"member": "NH₃", "r²SCAN+rVV10": -0.05, "HSE06-D3(BJ)": -0.03, "rev-vdW-DF2": -0.06, "RPBE": 0.06, "ωB97M-V": -0.05}], "agreement": {"margin": 0.03, "all methods but RPBE": {"on_each_member's_sign": {"agree": 1, "disagree": 0, "too_close_to_tell": 1}, "on_each_pair's_order": {"agree": 1, "disagree": 0}}, "all methods": {"on_each_member's_sign": {"agree": 1, "disagree": 1}, "on_each_pair's_order": {"agree": 1, "disagree": 0}}, "HSE06-D3(BJ) against r²SCAN+rVV10": {"on_each_member's_sign": {"agree": 1, "disagree": 0, "too_close_to_tell": 1}, "on_each_pair's_order": {"agree": 1, "disagree": 0}, "mean_difference": 0.06, "mean_absolute_difference_as_percent_of_the_mean_size": 22.2, "mean_absolute_difference_in_changes_between_members_as_percent_of_their_mean_size": 18.2}, "rev-vdW-DF2 against r²SCAN+rVV10": {"on_each_member's_sign": {"agree": 2, "disagree": 0}, "on_each_pair's_order": {"agree": 1, "disagree": 0}, "mean_difference": 0.03, "mean_absolute_difference_as_percent_of_the_mean_size": 14.8, "mean_absolute_difference_in_changes_between_members_as_percent_of_their_mean_size": 18.2}, "ωB97M-V against r²SCAN+rVV10": {"on_each_member's_sign": {"agree": 2, "disagree": 0}, "on_each_pair's_order": {"agree": 1, "disagree": 0}, "mean_difference": 0.015, "mean_absolute_difference_as_percent_of_the_mean_size": 5.6, "mean_absolute_difference_in_changes_between_members_as_percent_of_their_mean_size": 6.8}, "RPBE against r²SCAN+rVV10": {"on_each_member's_sign": {"agree": 1, "disagree": 1}, "on_each_pair's_order": {"agree": 1, "disagree": 0}, "mean_difference": 0.135, "mean_absolute_difference_as_percent_of_the_mean_size": 50.0, "mean_absolute_difference_in_changes_between_members_as_percent_of_their_mean_size": 11.4}}}]}